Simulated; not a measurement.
{"material": "amorphous Ge₄₈Se₄₀Te₁₂", "nominal_atomic_percent": {"Ge": 48.0, "Se": 40.0, "Te": 12.0}, "how_its_cells_were_made": "A learned potential (a NEP) cooled 6 melts of about 100 atoms (starting temperature 1200 K) at 0.7 K/ps, under 0.3 GPa, and another, PET-MAD, annealed them. VASP, in r²SCAN+rVV10 without spin, then relaxed each glass's atoms and volume at 0 K. The melts were cooled under a load, which was chosen to bring six trial glasses near their measured densities. So fast a quench leaves more disorder than a real glass has, and the composition may really crystallise or unmix.", "cell": "Number 2 of 6. One cell's values scatter about the glass's.", "atoms_in_the_cell": {"Ge": 48, "Se": 40, "Te": 12}, "structure": {"method": "A learned potential's quench, last relaxed in r²SCAN+rVV10 by our DFT code.", "cubic_cell_side_angstrom": 14.018, "positions_angstrom": {"Ge": [[13.55, 12.12, 5.13], [0.51, 9.92, 4.52], [4.86, 3.61, 5.29], [13.89, 13.96, 11.05], [1.42, 5.72, 2.25], [3.62, 5.49, 8.03], [10.67, 11.51, 2.39], [9.03, 11.04, 9.4], [10.62, 3.73, 7.84], [12.06, 7.6, 3.74], [7.08, 4.5, 7.82], [9.5, 0.79, 1.56], [10.56, 5.27, 10.77], [4.7, 7.77, 2.47], [10.35, 7.14, 7.79], [5.94, 2.67, 0.87], [10.88, 3.91, 0.98], [3.1, 3.57, 11.41], [4.32, 10.65, 12.49], [6.9, 14.0, 3.42], [1.06, 0.46, 7.31], [9.83, 6.29, 3.52], [4.42, 9.58, 4.14], [13.0, 4.38, 4.79], [3.71, 8.03, 13.17], [13.87, 2.63, 6.71], [12.22, 0.82, 3.77], [3.53, 0.06, 0.82], [0.85, 2.62, 12.78], [7.37, 6.15, 0.74], [12.75, 11.36, 10.39], [4.65, 1.9, 8.37], [7.11, 0.04, 12.49], [9.75, 9.24, 6.27], [2.28, 9.29, 10.17], [9.72, 8.99, 10.6], [13.41, 3.66, 0.57], [12.15, 8.82, 13.05], [2.1, 10.94, 1.33], [4.29, 5.23, 3.19], [10.43, 11.89, 13.13], [1.79, 9.88, 6.64], [0.12, 3.19, 9.22], [6.76, 11.95, 9.74], [3.98, 5.37, 13.02], [3.1, 11.67, 7.75], [5.27, 10.58, 8.33], [6.61, 10.57, 4.92]], "Se": [[11.22, 12.56, 4.61], [11.54, 1.72, 7.06], [6.71, 12.87, 5.52], [2.87, 3.39, 6.76], [6.55, 2.26, 6.66], [4.9, 1.15, 2.89], [9.58, 9.47, 12.98], [12.02, 8.71, 10.24], [13.82, 6.01, 0.41], [2.72, 11.28, 3.72], [4.46, 11.66, 0.8], [10.76, 3.98, 3.42], [11.78, 0.23, 1.32], [5.63, 5.81, 6.21], [0.85, 8.61, 8.43], [1.68, 1.09, 9.65], [3.56, 8.37, 6.0], [10.46, 12.58, 10.64], [12.2, 5.31, 8.71], [13.64, 12.58, 7.52], [5.14, 4.16, 9.64], [6.91, 9.42, 7.01], [9.14, 2.51, 13.97], [0.53, 13.94, 4.01], [6.66, 11.48, 12.11], [3.27, 13.71, 6.56], [2.58, 8.38, 1.37], [8.7, 6.92, 9.89], [9.41, 5.25, 6.36], [12.87, 11.26, 12.98], [4.85, 0.97, 12.92], [0.91, 0.21, 13.25], [1.43, 8.37, 12.14], [3.69, 3.95, 1.01], [12.18, 8.8, 5.82], [6.46, 8.38, 0.89], [0.21, 6.57, 4.3], [10.17, 11.37, 7.39], [9.31, 3.33, 9.77], [8.75, 1.45, 3.75]], "Te": [[12.58, 9.53, 1.96], [1.38, 5.22, 10.23], [8.8, 9.67, 3.71], [0.53, 3.08, 2.92], [7.79, 12.82, 1.25], [2.52, 11.93, 10.34], [4.77, 8.49, 9.87], [6.59, 4.98, 12.61], [7.01, 0.47, 9.68], [10.02, 6.45, 0.67], [12.59, 2.4, 11.27], [6.96, 4.71, 2.87]]}}, "density": {"method": "The volume that VASP's r²SCAN+rVV10 gave after the learned potential's quench.", "known_error": "It was about 4% under the measured density in 32 chalcogenide glasses and films.", "g_per_cm3": 4.93}, "thermal_conductivity": {"method": "Calculated by the harmonic theory of Allen and Feldman, in r²SCAN+rVV10 without spin, by our plane-wave PAW DFT code. That relaxed the cell's atoms again at its volume, to 0.003 eV/Å, and found its force constants by perturbation theory, at 300 eV and Γ. They were interpolated to 4×4×4 wavevectors, with the long-ranged forces of the Born charges. A mode's diffusivity sums its couplings to the others by the heat flux, and we gave that sum's delta function a Gaussian's standard deviation of 0.39 meV, which is four spacings of the lower half of the modes. The modes have Bose–Einstein statistics, and the structure is frozen at every temperature. Anharmonicity, the long free paths of sound waves, any electrons' heat and a film's interfaces are left out.", "known_error": "It usually reads low, and it failed its check on changes. For about 35 chalcogenide glasses and films at room temperature, it gave a median of about 0.75 of the measured value, and 0.6 to 1.15 for eight in ten. Most bulk selenides read about 0.7, as did Ge₂Sb₂Te₅, the best-measured film, while one laboratory's films and two Te-rich glasses mostly read high. It followed the changes among bulk Ge–Ga–Se glasses, but among like tellurides it did worse than assuming none. Other temperatures are unchecked, and many such glasses soften or crystallise below 600 K.", "at_300_k_w_per_m_k": 0.195, "along_x_y_and_z_at_300_k_w_per_m_k": [0.192, 0.195, 0.199], "by_temperature_w_per_m_k": {"100 K": 0.174, "150 K": 0.186, "200 K": 0.191, "250 K": 0.194, "300 K": 0.195, "400 K": 0.197, "500 K": 0.197, "600 K": 0.198}}, "dielectric_response": {"method": "Perturbation theory in r²SCAN+rVV10 by our DFT code, on one shifted k-point, with the ions' part from the harmonic modes at Γ. One soft mode can dominate that part in a cell.", "known_error": "These weren't checked against measurements, and defect levels in a quenched cell's gap can inflate them. In 99 chalcogenide cells the electronic constant was a median 6% above that of a method in VASP, and the static one 9%. In this cell, the program warned that the k-points may be too few for this response.", "electronic_dielectric_constant": 13.5, "static_dielectric_constant": 28.9, "mean_born_charges_e": {"Ge": 2.26, "Se": -2.2, "Te": -1.72}}, "run_times": ["r²SCAN+rVV10 relaxation, perturbation theory with a field and Allen–Feldman sums in our DFT code (100 atoms): 1,103 s on 16 vCPUs (AMD EPYC)."]}